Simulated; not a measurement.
{"kind": "the pinning of a ferroelectric domain wall by a point defect", "material": "Hf₀.₅Zr₀.₅O₂ (ordered, in planes that alternate along c)", "phase": "the polar orthorhombic phase (Pca2₁), with its long axis a, its polar and spacer layers of oxygen stacked along b, and its polar axis c. Its non-polar parent is taken as the cubic fluorite", "condition": "a bulk crystal strained across its polar axis, by −2% in both directions, with c relaxed, as in a film", "wall": "180° wall on (010), with the tetragonal pattern kept and the polar layers in register", "domains": "B is A under the operation (−a,b,−c) about a cation's site of the cubic fluorite. The tetragonal pattern is the oxygen columns' alternating shift along a.", "route": "As the wall moves, each oxygen stays within its own tetrahedron of cations.", "defect": "La in place of Hf, with a charge of −1", "site": "at (0, 0, 0) of the non-polar parent's cell", "method": "Plane-wave PAW DFT at 0 K, with no applied field and no zero-point energy, in our DFT code, whose builds are named with the runs below. The main method is r²SCAN+rVV10, on whose forces the structures were relaxed. The periodic cell has 264 sites and two walls, and is 54 Å long. Its vectors are held at the clean cell's, midway through a step. The defect repeats every 7.3 Å along the wall, one to 53 Å², and every energy is for that area. A uniform background balances its charge, with no correction. Its images make a charged sheet, whose field can attract a wall that is more polarisable than a domain. One wall was put at 4 places, 4.9 Å apart. At each, the defect began on its own site, wherever the switching had carried that, and its diffusion wasn't searched. Deep in a domain the defect lies 13.6 Å or more from either wall. Each time DFT relaxed it, the learned potential PET-MAD then relaxed 11 shaken copies, and DFT tried the lowest other forms that it found, and those from the wall's other places, if any. PET-MAD also relaxed up to 10 starts each time with one nearby oxygen moved by about 1 Å. DFT tried up to three low forms from those, and any like forms from the other places, short of a hop, which lowered none of the structures. A wall's stated distance leaves out any slide or lean of under a fifth of a step. At its lowest place, the host's moves and any empty site count from a clean cell whose wall lies only about there, which can shift them by 0.1 Å or more. A climbing elastic band joins each place to the next. It began on the clean wall's path, and on another too where PET-MAD found a lower one from other orders of the moving rows. The values in r²SCAN, PBEsol, LDA and HSE06 are single points on the main method's structures, stretched to each one's own lattice, which tend to agree better than separate relaxations would. At this wall the LDA can favour the form halfway through a step, where it usually has no point. So its barriers, which count from a band's ends, can lie far under its highest climbs, as they did by 21 to 69% in three alloys that are rich in Zr. Our DFT code's energies are on a shifted 2×2×1 k-mesh, at a cutoff of 540 eV (510 in HSE06). Its search for lower electronic states was on for each of those points, which were closed shells, without spin.", "numerical_checks": "For 55 cases in AlN, GaN and ZnO, a cell of 1.5 or 2 times the area, with longer columns, changed 54 bindings by 0.012 eV on average (7% of their mean size, and 0.15 eV at most, though some under 0.04 eV rose by half or more), and one by 0.22 eV, or 46% (GaN's N vacancy with a charge of +3, which took another form in the wider cell). But the barrier through the defect, less the clean wall's, fell in 46 of the 47 that have one, on average by about 100% of its mean size, and in nine enough to change its sign. For three defects in PbTiO₃, at 2.25 times the area, those two changes were 27% and 87%. For six at HfO₂'s Pbca wall, at twice the area, they were 7% and 104%, and for a charged vacancy the second changed sign. At another of HfO₂'s (010) walls three bindings fell by 8 to 38%, most for a charged vacancy that had held the wall partway through a step. So barriers, and such bindings, hold only for the cell that is named. Other walls of fluorites, and the niobates, hadn't been compared so. In 16 cases VASP's bindings on the same structures differed by 4% on average. Three times as many shaken copies changed none of 15 defects in AlN, HfO₂ and PbTiO₃ by over 1 meV, but shakes can miss a lower form altogether. Only fluorites can have had such starts, and the method says if they did. ", "series": ["The 180° wall on (010), with the tetragonal pattern kept and the polar layers in register, moving so that each oxygen stays within its own tetrahedron of cations, in Hf₀.₅Zr₀.₅O₂ (ordered, in planes that alternate along c), a bulk crystal strained across its polar axis, by −2% in both directions, with c relaxed, as in a film, with a defect at (0, 0, 0) of the non-polar parent's cell, in a supercell of 264 sites, changing the defect", "The 180° wall on (010), with the tetragonal pattern kept and the polar layers in register, moving so that each oxygen stays within its own tetrahedron of cations, in Hf₀.₅Zr₀.₅O₂ (ordered, in planes that alternate along c), with La in place of Hf, with a charge of −1, at (0, 0, 0) of the non-polar parent's cell, changing the biaxial strain"], "lab_check": "No measured wall energy, barrier or binding energy was found for HfO₂ or ZrO₂, so these values are unchecked. Of the first twelve 180° walls calculated in Hf₀.₅Zr₀.₅O₂, the main method's lowest is the one that is locally Pbca, which is the one that has been imaged (PMC8814215). That is a weak test, since earlier calculations agree. A preprint's line scans find more La at two of HfO₂'s walls than in the domains (arXiv:2603.15041), and our mark, set beforehand, was that La paired with a vacancy binds by over 0.05 eV at more than half of the walls. It does so at four of the six that were calculated, one of them by only 0.07 eV, and the other two give no binding, since the vacancy hops. That too is weak, as it tests only a sign, and our rule for telling a hop was settled after those runs.", "doubts": ["Some of these results are doubtful; see the notes after them."], "frame": "The wall lies in the xy plane, with the domain A above it and B below, and a step moves it upwards, so that B grows. From the non-polar parent, A's cations are shifted against its anions towards +x, and B's towards −x, and at a 90° wall both towards +z as well. A row is a line of atoms along x.", "meanings": "The binding energy is how far the lowest of the wall's places lies below the defect deep in the domain that it prefers. It's about zero or negative for a defect that repels the wall. The highest climb is the largest rise from any place to a later one as the wall passes, where steps beyond those calculated are taken to have the clean barrier.", "binding_energy_eV": {"r²SCAN+rVV10": 0.405, "r²SCAN": 0.399, "PBEsol": 0.414, "LDA": 0.423, "HSE06": 0.41}, "energy_deep_in_B_less_that_deep_in_A_eV": {"r²SCAN+rVV10": -0.014, "r²SCAN": -0.024, "PBEsol": -0.005, "LDA": 0.021, "HSE06": -0.012}, "clean_wall's_barrier_eV": {"r²SCAN+rVV10": 0.115, "r²SCAN": 0.076, "PBEsol": 0.129, "LDA": 0.204, "HSE06": 0.096}, "barrier_of_the_step_through_the_defect_upwards_and_downwards_eV": {"r²SCAN+rVV10": [0.243, 0.206], "r²SCAN": [0.194, 0.165], "PBEsol": [0.253, 0.211], "LDA": [0.32, 0.289], "HSE06": [0.207, 0.167]}, "highest_climb_to_pass_the_defect_upwards_and_downwards_eV": {"r²SCAN+rVV10": [0.52, 0.668], "r²SCAN": [0.475, 0.625], "PBEsol": [0.543, 0.641], "LDA": [0.648, 0.687], "HSE06": [0.505, 0.603]}, "agreement": "The methods agree on the sign of the defect's binding energy to the wall, and span 6% of the largest value. The methods agree on the sign of the barrier of the step through the defect, as the mean of its two directions, less the clean wall's, and span 16% of the largest value. The methods agree on the sign of the highest climb to pass the defect, in the harder direction, less the clean wall's barrier, and span 13% of the largest value.", "as_the_wall_passes": {"states": ["defect deep in A", "wall 8.1 Å below the defect", "top of band 1", "wall 1.2 Å below the defect", "top of band 2", "wall 3.7 Å above the defect", "top of band 3", "wall 7.4 Å above the defect", "defect deep in B"], "energies_eV": {"r²SCAN+rVV10": [0.0, 0.055, 0.249, -0.419, -0.176, -0.382, -0.073, -0.099, -0.014], "r²SCAN": [0.0, -0.009, 0.203, -0.422, -0.228, -0.393, -0.076, -0.088, -0.024], "PBEsol": [0.0, 0.084, 0.222, -0.419, -0.166, -0.378, -0.088, -0.096, -0.005], "LDA": [0.0, 0.228, 0.264, -0.423, -0.103, -0.392, -0.148, -0.13, 0.021], "HSE06": [0.0, 0.04, 0.181, -0.422, -0.215, -0.382, -0.091, -0.086, -0.012]}}, "in_r²SCAN+rVV10": {"clean_wall_energy_mJ_per_m2": 432, "single_domain": {"lattice_Å": {"a": 5.146, "b": 4.938, "c": 5.132}, "tensile_stress_GPa": {"a": -10.6, "b": -10.0, "c": 0.0}, "change_of_polarisation_as_the_wall_passes_by_Berry_phases_µC_per_cm2": 120.7}, "deep_in_A": {"La in place of Hf": {"distances_to_the_nearest_counter_ions_Å": [2.21, 2.29, 2.35, 2.38, 2.42, 2.44, 2.44, 2.96], "Bader_charge": 2.13}, "furthest_move_of_a_host_atom": "O, by 0.36 Å"}, "deep_in_B": {"La in place of Hf": {"distances_to_the_nearest_counter_ions_Å": [2.21, 2.29, 2.35, 2.38, 2.42, 2.44, 2.44, 2.97], "Bader_charge": 2.13}, "furthest_move_of_a_host_atom": "O, by 0.35 Å"}, "at_the_lowest_of_the_wall's_places": {"La in place of Hf": {"distances_to_the_nearest_counter_ions_Å": [2.28, 2.34, 2.35, 2.35, 2.41, 2.42, 2.45, 2.45], "Bader_charge": 2.13}, "furthest_move_of_a_host_atom": "O, by 0.30 Å"}}, "from_the_last_filled_level_to_the_first_empty_one_on_the_k-mesh_deep_in_A_deep_in_B_and_at_the_lowest_place_eV": {"about": "The charged sheet bends the bands across this cell, which can narrow these by 1 eV or more, and in a squat cell its images can widen them. So they're neither the crystal's gap nor a lone defect's level.", "r²SCAN+rVV10": [4.14, 4.04, 3.95], "HSE06": [5.2, 5.09, 4.98], "with_the_walls_and_no_defect": {"r²SCAN+rVV10": 4.47, "HSE06": 5.59}}, "structure_in_r²SCAN+rVV10": {"about": "The atoms within 3.9 Å of the defect at the lowest of the wall's places, in Å from it.", "atoms": ["La 0.000 0.000 0.000", "O -1.442 -1.266 1.234", "O -1.435 1.202 -1.410", "O 1.308 1.254 1.498", "O 1.475 -1.242 -1.350", "O 1.311 -1.592 1.239", "O 1.316 1.502 -1.359", "O -1.428 1.410 1.408", "O -1.300 -1.608 -1.320", "Zr 2.489 -0.171 2.450", "Hf -0.083 -2.541 2.427", "O 0.635 -0.755 3.420", "Hf -0.032 2.549 -2.497", "Zr -2.541 2.539 -0.031", "Zr 2.572 0.018 -2.513", "Zr 2.576 2.513 0.033", "Hf -0.083 2.655 2.433", "Zr -2.603 -0.060 -2.495", "Hf 0.025 -2.642 -2.482", "Zr -2.687 -0.171 2.442", "Zr -2.556 -2.633 0.033", "Zr 2.591 -2.607 -0.031"]}, "notes_on_the_results": {"doubts": ["At 1 of its places the flat wall was no minimum, and all or part of it moved with no barrier."]}, "run_times": ["r²SCAN+rVV10 relaxation of the unit cell in our DFT code, with starts or steps proposed by the learned potential PET-MAD, and its Berry phases, 2 runs (12 atoms): 55 to 97 s each on 8 vCPUs (AMD EPYC).", "r²SCAN+rVV10 relaxations and elastic bands of a clean wall in our DFT code, with starts or steps proposed by the learned potential PET-MAD and a rough term for long-range fields (132 atoms): 8,440 s on 16 vCPUs (Intel Xeon).", "r²SCAN+rVV10 single points in our DFT code, with a search for lower electronic states, 3 runs (132 to 264 atoms): 1,267 to 5,864 s each on 16 vCPUs (AMD EPYC, AMD EPYC 9755).", "r²SCAN+rVV10 relaxations and elastic bands of the clean wall in the defect's cell, in our DFT code, with starts or steps proposed by the learned potential PET-MAD (264 atoms): 3,837 s on 32 vCPUs (AMD EPYC).", "r²SCAN+rVV10 relaxations of the defect with the wall at one place, in our DFT code, with starts or steps proposed by the learned potential PET-MAD, 6 runs (264 atoms): 418 to 844 s each on 16 vCPUs (AMD EPYC, Intel Xeon).", "r²SCAN+rVV10 relaxations in our DFT code, where the defect's forms at the wall's places differed, from each other's (264 atoms): 1,703 s on 16 vCPUs (AMD EPYC).", "a search by the learned potential PET-MAD for forms of the defect with one anion moved far, and r²SCAN+rVV10 relaxations in our DFT code of any low ones, 6 runs: 10 to 195 s each on 16 vCPUs (AMD EPYC).", "r²SCAN+rVV10 elastic bands of one step of the wall, in our DFT code, with starts or steps proposed by the learned potential PET-MAD, 3 runs (264 atoms): 3,146 to 5,788 s each on 16 vCPUs (AMD EPYC).", "r²SCAN relaxation of the unit cell in our DFT code, with starts or steps proposed by the learned potential PET-MAD, and its Berry phases, 2 runs (12 atoms): 61 to 68 s each on 8 vCPUs (AMD EPYC).", "r²SCAN single points in our DFT code, with a search for lower electronic states, 2 runs (264 atoms): 1,725 to 4,204 s each on 16 vCPUs (AMD EPYC, Intel Xeon 6975P-C).", "PBEsol relaxation of the unit cell in our DFT code, with starts or steps proposed by the learned potential PET-MAD, and its Berry phases, 2 runs (12 atoms): 62 to 100 s each on 8 vCPUs (AMD EPYC).", "PBEsol single points in our DFT code, with a search for lower electronic states, 2 runs (264 atoms): 1,030 to 1,464 s each on 16 vCPUs (AMD EPYC 9755, Intel Xeon).", "LDA relaxation of the unit cell in our DFT code, with starts or steps proposed by the learned potential PET-MAD, and its Berry phases, 2 runs (12 atoms): 55 to 111 s each on 8 vCPUs (AMD EPYC).", "LDA single points in our DFT code, with a search for lower electronic states, 2 runs (264 atoms): 473 to 1,359 s each on 16 vCPUs (AMD EPYC, AMD EPYC 9755).", "HSE06 relaxation of the unit cell in our DFT code, with starts or steps proposed by the learned potential PET-MAD, 2 runs (12 atoms): 60 to 75 s each on 8 vCPUs (AMD EPYC).", "HSE06 single points in our DFT code, with a search for lower electronic states, 2 runs (264 atoms): 218 to 403 s each on one H100."]}